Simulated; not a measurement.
{"formula": "NaMnHfS4", "space_group": "Cm", "property": "orbital make-up of the electronic states", "method": {"name": "r²SCAN, with Löwdin's projections of the states", "program": "our DFT code", "known_error": "In our tests on 61 crystals, our DFT code and VASP agreed within 0.05 eV on a centre and 1 point on a share nine times in ten, but another choice of orbitals often changes a share by 10 to 60% of itself, and typically moves a centre by 0.1 eV, or by 0.3 for an early metal's d and 0.7 for a metal's p."}, "notes": ["Our DFT code projects the states on free atoms' orbitals, made orthogonal by Löwdin's method, and our own script averages over energy, so counts and shares are approximate.", "A shell's centre is the mean energy of the middle 80% of its filled states, over all its element's atoms, and its marks are the means around their 10% and 90% points. Its count includes its share of the bonds, so a formally empty shell has one too.", "Energies are from the Fermi level, and states are counted down to −12 eV, or −17 for Hf 5d and S 3p. A shell may have gaps between its marks, so its centre is a mean and needn't be a level. Weight in a distant band can pull a mark far out, and the centre too.", "Densities of states are of both spins, and are converged to about 5%, except beside narrow peaks and in dips. Those at the Fermi level are averaged over about 0.1 eV, so beside a steep edge they take in its tail.", "The rest of the states lies in shells that aren't named, such as most elements' outer s, or in no orbital, as between the atoms. Most metals' empty p shells aren't projected on, so their neighbours' counts and shares take in part of that weight.", "These states are calculated without spin–orbit coupling, which would split Hf 5d.", "The remaining notes are on the crystal's structure and ground state.", "r²SCAN can give a metal moments that are too large, or that the real one lacks, and can choose the wrong order."], "caution": "The crystal's structure or ground state is in some doubt; see the notes after the results.", "values": {"filled_shells": {"Mn 3d": {"electrons_per_atom": 5.2, "centre_eV": -3.58, "lower_mark_eV": -4.9, "upper_mark_eV": -1.7}, "Hf 5d": {"electrons_per_atom": 2.6, "centre_eV": null, "lower_mark_eV": null, "upper_mark_eV": -2.3}, "S 3p": {"electrons_per_atom": 4.8, "centre_eV": -3.25, "lower_mark_eV": -5.0, "upper_mark_eV": -1.5}}, "states_at_the_fermi_level_per_eV_per_atom": 0.18, "mean_states_per_eV_per_atom_in_ranges_from_the_fermi_level": {"−1.5 to 0 eV": 0.2, "−0.3 to 0 eV": 0.21, "0 to 0.3 eV": 0.21, "0 to 1.5 eV": 0.23}, "shares_at_the_fermi_level_percent": {"S 3p": 63, "Mn 3d": 30, "Hf 5d": 4, "the rest": 4}, "states_at_the_fermi_level_per_eV_per_atom_of_its_element": {"Mn 3d": 0.38, "Hf 5d": 0.046, "S 3p": 0.2}}, "structure": {"cell": {"a": 13.861, "b": 3.664, "c": 6.13, "beta": 95.76}, "sites": [["Na", "2a", 0, 0, 0], ["Mn", "2a", 0.2523, 0, 0.1061], ["Hf", "2a", 0.7489, 0, 0.5952], ["S", "2a", 0.148, 0, 0.3996], ["S", "2a", 0.3517, 0, 0.8033], ["S", "2a", 0.649, 0, 0.9153], ["S", "2a", 0.8531, 0, 0.2894]], "relaxed_in": "r²SCAN", "starting_structure": "a calculated one, made by putting other elements into a structure from the Materials Project or the Crystallography Open Database and relaxing it with the learned potential PET-OMat"}, "ground_state": {"method": "r²SCAN", "program": "our DFT code", "energy_above_hull_meV_per_atom": 35, "magnetic_order": "ferromagnetic", "kind_of_order_is_decided_in_this_method": false}, "notes_on_the_results": {"notes": ["Part of Hf 5d lies far down, among the s bands, which pull its lower mark down to −12.8 eV, and can pull its centre too, which comes out at −4.78 eV, so neither is given as a value.", "Within 1.5 eV of the Fermi level the density of states, per eV and atom and averaged over about 0.1 eV, is highest (0.52) at the lower end of that range. Within 1.5 eV of the Fermi level it is lowest (0.011) at +0.70 eV.", "The remaining notes are on the crystal's structure and ground state.", "The magnetic order is undecided, since the lowest states are too close to rank with confidence.", "The ground state's bands, in r²SCAN, touch or overlap only slightly, and that functional can close a real gap."]}, "run_times": {"this_property": ["Our DFT code, r²SCAN single point with density of states (7 atoms, 600 k-points, 3,971-point k-mesh for the density of states, spin-polarised): 79 s on 16 vCPUs (AMD EPYC)."]}}